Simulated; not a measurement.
{"formula": "NaCrGe2O6", "space_group": "C2/c", "property": "band gap", "method": {"name": "HSE06, without phonons or spin–orbit coupling", "program": "dft", "known_error": "In our tests on 44 magnetic insulators of 3d metals, HSE06 missed the measured gap, mostly an edge of absorption, by 0.7 eV on average, and was usually too wide."}, "notes": ["The least direct gap is taken within one spin.", "HSE06's band edges were sought on its k-mesh, at points where the ground state's bands lie at or near their edges, and where its own levels pointed to a narrower gap. So a place that symmetry doesn't fix is usually taken from those bands, and is only rough.", "Excitations within a partly filled d shell can absorb light far below this gap.", "Coordinates of k are in the reciprocal axes of the conventional cell.", "The remaining notes are on the crystal's structure and ground state.", "r²SCAN+U can choose the wrong magnetic order, or give one to a crystal that really has none."], "caution": "The crystal's structure or ground state is in some doubt; see the notes after the results.", "values": {"band_gap_eV": 4.48, "gap_type": "indirect", "valence_top_at": "zone-boundary point k = (0.5, 0.5, 0)", "conduction_bottom_at": "near k = (0.01, 0, 0.39)", "least_direct_gap_eV": 4.66, "least_direct_gap_at": "near k = (0, 0.08, 0.33)", "sizes_of_the_largest_moments_within_atomic_spheres_μB": {"Cr": 2.45}}, "structure": {"cell": {"a": 9.94, "b": 8.828, "c": 5.461, "beta": 107.35}, "sites": [["Na", "4e", 0, 0.1955, 0.25], ["Cr", "4e", 0, 0.588, 0.25], ["Ge", "8f", 0.2097, 0.0967, 0.772], ["O", "8f", 0.1055, 0.4176, 0.1285], ["O", "8f", 0.1369, 0.0167, 0.9975], ["O", "8f", 0.1394, 0.2739, 0.6849]], "relaxed_in": "r²SCAN+U (U = 1 eV on Cr)", "starting_structure": "a measured one from the Crystallography Open Database"}, "ground_state": {"method": "r²SCAN+U", "program": "dft", "energy_above_hull_meV_per_atom": 0, "band_gap_eV": 2.96, "magnetic_order": "ferromagnetic", "kind_of_order_is_decided_in_this_method": false}, "notes_on_the_results": {"notes": ["Both edges belong to the majority spin.", "The remaining notes are on the crystal's structure and ground state.", "The magnetic order is undecided, since the lowest states are too close to rank with confidence.", "The gap depends on the order: in r²SCAN+U and on the same k-points, another state, with opposed spins and no net moment, has a gap that is 0.12 eV wider."]}, "run_times": {"this_property": ["HSE06 single point with band energies (20 atoms, 36 k-points, bands at 6 k-points, spin-polarised): 57 s on 16 vCPUs (AMD EPYC)."]}}